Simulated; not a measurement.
{"formula": "BaMnO3", "space_group": "P6_3mc", "property": "the optical frequencies, with the atoms that move in each", "method": {"name": "lattice dynamics at Γ, starting from the crystal as relaxed in PBE", "program": "our DFT code", "run_in": "PBE", "as_run": ["Our DFT code calculated the vibrations at Γ by perturbation theory in PBE, for the relaxed crystal, in its magnetic order and averaged over that order's domains."], "in_general": "The harmonic frequencies at the zone centre of the primitive cell are calculated in the ground state's own method and magnetic order, for a metal or an insulator. They leave out the longitudinal shift, anharmonicity and the rest of the zone, so they can't show that a crystal is stable. Against 15 or more crystals' measurements, r²SCAN's and HSE06's highest frequency was typically 2 or 3% off, more if soft. Our DFT code gives the force constants, or VASP the forces on displaced atoms, from which our own scripts take them. The scripts impose the crystal's symmetry and the acoustic sum rule, and find the modes."}, "notes": ["Our DFT code calculated the vibrations at Γ by perturbation theory in PBE, for the relaxed crystal, in its magnetic order and averaged over that order's domains."], "values": {"lowest_optical_vibration_at_Γ_in_cm⁻¹": 23, "highest_vibration_at_Γ_without_the_longitudinal_shift_in_cm⁻¹": 645}, "structure": {"cell": {"a": 5.753, "c": 4.825}, "sites": [["Ba", "2b", "1/3", "2/3", 0], ["Mn", "2a", 0, 0, 0.2269], ["O", "6c", 0.1486, 0.8514, 0.476]], "relaxed_in": "PBE", "starting_structure": "a calculated one from the Materials Project"}, "notes_on_the_results": {"notes": ["Optical vibrations at Γ in cm⁻¹, each with the element that has the largest share of its kinetic energy: 23 (43% Ba), 68 (100% Ba), 105 (×2, 100% Ba), 115 (100% O), 119 (×2, 43% Ba), 232 (×2, 99% Mn), 240 (100% O), 320 (×2, 100% O), 349 (73% Mn), 351 (52% O), 372 (×2, 90% O), 379 (×2, 99% O), 396 (×2, 100% O), 508 (×2, 100% O), 531 (100% O), 579 (×2, 60% O), 615 (73% O), 645 (100% O). In a polar crystal these are the transverse frequencies.", "Each element's frequency in cm⁻¹, if one of its atoms moved in every primitive cell, all in step, with the other atoms held, as a root mean square over sites and directions: Ba 82, Mn 332 and O 416. The root mean square of all the frequencies at Γ, with the three acoustic ones as zero, is 357 cm⁻¹."]}, "run_times": {"this_calculation": ["Our DFT code, PBE DFPT Γ-point phonons with their ground state (20 atoms, 60 k-points, spin-polarised): 5.0 min on 16 vCPUs (AMD EPYC)."]}}